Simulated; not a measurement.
{"formula": "Cu2SiSe2S", "space_group": "Cmc2_1", "property": "lattice thermal conductivity", "of": {"temperature_K": 600}, "method": {"name": "the phonons' Boltzmann equation with three-phonon, four-phonon and isotope scattering, and wave-like tunnelling between branches, on forces from r²SCAN", "program": "The DFT code, phono3py 4.13 and FourPhonon 1.3, with our own scripts for the force constants", "known_error": "In our tests near 300 K, some in PBEsol, crystals that were too anharmonic for this method or had imaginary modes came out at 0.3 to 4 times the measured value."}, "notes": ["Se and S are ordered here on sites with like surroundings, over which a real sample may mix them at random. The conductivity is the ordered model's. Scattering by disorder is left out, so the disordered alloy's may be several times lower, above all where it mixes unlike masses.", "Wavevectors q are in the reciprocal axes of the conventional cell.", "The remaining notes are on the crystal's structure and ground state.", "r²SCAN puts Cu's and Ag's filled d levels too high, so such a compound's gap is typically 0.6 to 1.1 eV too narrow, and can close."], "caution": "Some of these results are doubtful; see the notes after them.", "values": {"conductivity_W_per_m_K": null}, "structure": {"cell": {"a": 11.426, "b": 6.575, "c": 6.225}, "sites": [["Cu", "8b", 0.1508, 0.1731, 0], ["Si", "4a", 0, 0.3394, 0.4855], ["Se", "8b", 0.1636, 0.1768, 0.3826], ["S", "4a", 0, 0.3485, 0.8521]], "relaxed_in": "r²SCAN", "starting_structure": "a calculated one, made by putting other elements into a structure from the Materials Project or the Crystallography Open Database and relaxing it with the learned potential PET-OMat"}, "ground_state": {"method": "r²SCAN", "program": "dft", "energy_above_hull_meV_per_atom": 32, "magnetic_order": "none"}, "notes_on_the_results": {"notes": ["The conductivity isn't settled, since in displacements as large as thermal motion's at 600 K the cubic forces are 31.6% of the harmonic ones, and we trust force constants of the lattice at rest only up to 30%. Its phonons' widths are on average 7.9% of their frequencies. The fitted force constants give no imaginary phonon.", "The solution itself came to 1.91 W/(m K), as a mean over directions. That and the figures below may be far off, and count as no values. In our tests, crystals that were too anharmonic mostly came out at 0.4 to 0.9 times their measured conductivities, but CuI at 4 times. The force constants were fitted to the forces in 118 randomly displaced supercells, with Born charges found by perturbation theory with r²SCAN.", "By direction, the solution came to 1.82 W/(m K) along a, 1.76 along b and 2.16 along c.", "The heat capacity is 2.07 MJ/(m³ K). In displacements as large as classical thermal motion's, the cubic forces are 32% of the harmonic ones. The strongest bonds set that figure, which says little of a loosely held atom. Over all the modes, most of which carry little heat, the phonons' widths are on average 7.9% of their frequencies, and would be 5.2% without four-phonon scattering. Four-phonon collisions make 24% of the scattering of those that carry the heat.", "Half of the heat is carried by phonons below 30 cm⁻¹, and nine tenths below 59, in a spectrum that reaches 463 and whose widest gap runs from 290 to 356. Half is carried by free paths of over 68 nm, in modes that hold 0.20% of the heat capacity. Half is carried by phonons that are faster than 2.4 km/s, and half by those that live longer than 28 ps. These medians follow whichever modes still carry the heat, so more scattering can raise them.", "By frequency, 25% of the heat is carried below 20 cm⁻¹, and from there, in steps of 10 cm⁻¹, the shares are 25, 22, 14, 4, 3 and 2%, with 5% above 80. By branch, counted from the lowest at each wavevector, the first 6 carry 34, 35, 21, 1, 2 and 1%, and the other 30 together 5%.", "These are the 8 modes with the largest shares of the heat on this mesh of 810 wavevectors, each with its number of equivalent wavevectors, its frequency, speed and lifetime, and their joint share: branch 3 at q = (0, 0, 1/9), ×2, 33 cm⁻¹, 5.3 km/s, 38 ps, 5.1%; branch 1 at q = (1/5, 0, 0), ×2, 14 cm⁻¹, 2.4 km/s, 140 ps, 4.0%; branch 2 at q = (0, 0, 1/9), ×2, 15 cm⁻¹, 2.4 km/s, 140 ps, 3.9%; branch 2 at q = (1/5, 0, 0), ×2, 15 cm⁻¹, 2.5 km/s, 120 ps, 3.5%; branch 2 at q = (1/5, 1/9, 1/9), ×8, 29 cm⁻¹, 2.8 km/s, 31 ps, 3.3%; branch 3 at q = (0, 1/9, 0), ×2, 28 cm⁻¹, 4.8 km/s, 31 ps, 3.2%; branch 1 at q = (0, 1/9, 1/9), ×4, 20 cm⁻¹, 2.4 km/s, 66 ps, 3.1%; branch 3 at q = (1/5, 0, 0), ×2, 29 cm⁻¹, 4.8 km/s, 28 ps, 3.0%. The modes nearest Γ also stand for the longer waves that the mesh misses, so their shares, and those of the lowest frequencies, depend on the mesh. The four-phonon rates are sampled at random, so the lifetime and share of a mode that is scattered mostly that way can be far off.", "It would be 31% higher without four-phonon scattering, the same with one isotope of each element, and the same by relaxation times, which treat every collision as resisting the flow. Tunnelling between modes gives 9% of it, or 0.17 W/(m K), which is left out of the shares of the heat above. Our own correction for the longest sound waves, which phono3py's mesh samples poorly, gives 20% of the conductivity. In grains of 100 nm, whose walls scatter every phonon, it is 1.10 W/(m K), or 58% as much. Of the heat in those grains, tunnelling aside, half is carried below 39 cm⁻¹ and nine tenths below 75, and the lowest three branches carry 83%. With the bulk crystal's tunnelling, the conductivity within such a grain is 1.02 W/(m K) along a, 1.05 along b and 1.24 along c. Tunnelling isn't calculated again for the mean values without four-phonon scattering, with one isotope of each element and in grains, but is held at 0.17 W/(m K).", "By the fitted force constants, the lowest optical mode at Γ is 57 cm⁻¹, moving the atoms mostly along a, with 60% of its kinetic energy on Cu and 33% on Se; and the lowest mode of the waves that double the cell, at q = (0, 0, 1/2), is 49 cm⁻¹, moving the atoms mostly along b, with 49% of its kinetic energy on Cu and 43% on Se.", "At 600 K its phonons are strongly damped. Heat then also shifts their frequencies, which is left out, and can change the value by a third or more.", "A separate calculation of its harmonic spectrum, by frozen waves, found no imaginary mode at its own wavevectors.", "The remaining notes are on the crystal's structure and ground state.", "Another structure of this formula, one from our own calculations in space group Cc, lies 22 meV per atom below the crystal."]}, "run_times": {"this_property": ["Drawing of randomly displaced supercells: 2 s on 4 vCPUs (AMD EPYC).", "r²SCAN single point, 7 runs: from 11 s (36 atoms, 12 k-points) to 27 s (60 atoms, 12 k-points) on 16 vCPUs, summing to 2.5 min.", "r²SCAN single point, 115 runs: from 20 s (48 atoms, 6 k-points) to 3.4 min (60 atoms, 2×2×2 k-mesh) on 4 vCPUs, summing to 1.8 h.", "r²SCAN DFPT permittivity and Born charges with their ground state (12 atoms, 96 k-points, 392-point k-mesh for the density and further k-points of its own for the field's response): 2.0 min on 16 vCPUs (AMD EPYC).", "phono3py and FourPhonon, phonon Boltzmann transport with three-phonon scattering and randomly sampled four-phonon processes, after a fit of force constants to given forces (12 atoms, 810 three-phonon q-points): 3.5 min on 16 vCPUs (AMD EPYC).", "Together these used 9.3 vCPU-hours."]}}